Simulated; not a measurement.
{"formula": "LaPd4Cu2Al", "space_group": "R-3m", "property": "relaxed structure and formation energy", "method": {"name": "r²SCAN", "program": "dft", "known_error": "On alloys and other crystals with few anions or none in our tests, it missed measured formation enthalpies by 0.05 eV per atom and volumes by 1.5% on average. Its competing phases and elements may have used any of our builds. Put on one zero, their energies agreed within 0.13 meV per atom in nine of ten, but about one magnetic run in fifty ended in another state."}, "notes": ["A learned potential took the relaxation's first steps, and DFT finished it. No distortion of lower symmetry was looked for, except any that an order of spins or orbitals brings, so the crystal may be unstable against one.", "The hull is built from a list of measured and predicted phases of these elements, in the same method. Most of those were relaxed by a learned potential and then loosely by DFT, which in a few left the potential's cell as it was.", "In our tests the cohesive energies of 22 transition metals missed by 0.4 eV per atom on average, and a compound carries its elements' errors in proportion.", "The states at the Fermi level are averaged over about 0.1 eV.", "A label such as Pd1 counts that element's sites, in the structure's order.", "The formation energy is relative to double hcp La, fcc Pd (ferromagnetic in r²SCAN, unlike the real metal; the moments lower that metal by about 10 meV per Pd atom), fcc Cu and fcc Al.", "Our list of phases has no other structure of this formula, so none was compared."], "structure": {"cell": {"a": 4.276, "c": 25.184}, "sites": [["La", "3a", 0, 0, 0], ["Pd", "6c", 0, 0, 0.1325], ["Pd", "6c", 0, 0, 0.4025], ["Cu", "6c", 0, 0, 0.239], ["Al", "3b", 0, 0, 0.5]], "relaxed_in": "r²SCAN", "before_relaxation": {"source": "a calculated one from the Alexandria database", "space_group": "R-3m", "cell": {"a": 4.354, "c": 24.835}, "sites": [["La", "3a", 0, 0, 0], ["Pd", "6c", 0, 0, 0.1321], ["Pd", "6c", 0, 0, 0.4011], ["Cu", "6c", 0, 0, 0.2415], ["Al", "3b", 0, 0, 0.5]]}}, "values": {"formation_energy_eV_per_atom": -0.564, "energy_above_hull_meV_per_atom": 104, "cohesive_energy_eV_per_atom": 4.53, "band_gap_eV": 0.0, "states_at_fermi_level_per_eV_per_atom": 0.43, "unenhanced_sommerfeld_coefficient_mJ_per_K2_per_mol_of_atoms": 1.02, "density_g_per_cm3": 8.98, "volume_Å3_per_atom": 16.62, "magnetic_order": "none", "dimensions_of_bonding": 3, "is_polar": false, "nearest_neighbours_Å": {"Pd–Al": 2.45, "Pd–Cu": 2.55, "La–Pd": 3.02}, "neighbours": {"La": "8 Pd (6 at 3.02 and 2 at 3.34 Å) and 6 Cu at 3.43 Å", "Pd1": "3 Al at 2.61 Å, 4 Cu (3 at 2.65 and 1 at 2.68 Å), 6 Pd (3 at 2.94 and 3 at 3.01 Å) and 1 La at 3.34 Å", "Pd2": "1 Al at 2.45 Å, 3 Cu at 2.55 Å, 3 Pd at 2.94 Å and 3 La at 3.02 Å", "Cu": "7 Pd (3 at 2.55, 3 at 2.65 and 1 at 2.68 Å), 3 Al at 3.07 Å and 3 La at 3.43 Å", "Al": "8 Pd (2 at 2.45 and 6 at 2.61 Å) [cube]"}, "lowest_mixture_of_other_formulas": [{"formula": "LaPd2Cu3", "space_group": "Cmmm", "share_of_atoms": 0.359, "formation_energy_eV_per_atom": -0.465, "structure_is_by_analogy": true}, {"formula": "Pd2CuAl", "space_group": "I4/mmm", "share_of_atoms": 0.283, "formation_energy_eV_per_atom": -0.64, "structure_is_from": "OQMD"}, {"formula": "La4Pd12Al", "space_group": "Im-3m", "share_of_atoms": 0.185, "formation_energy_eV_per_atom": -0.881, "structure_is_by_analogy": true}, {"formula": "LaPd5Al2", "space_group": "I4/mmm", "share_of_atoms": 0.174, "formation_energy_eV_per_atom": -0.901, "structure_is_by_analogy": true}], "energy_above_that_mixture_meV_per_atom": 104}, "notes_on_the_results": {"notes": ["No lower state came from starting with parallel spins."]}, "run_times": {"relaxation_and_ground_state": ["The learned potential PET-MAD, first guess at the structure, which DFT may not use (8 atoms): 13 s on 4 vCPUs (AMD EPYC).", "r²SCAN single point, 5 runs (8 atoms): from 7 s (256 k-points, light settings) to 16 s (722 k-points) on 4 vCPUs (Intel Xeon), summing to 56 s.", "r²SCAN relaxation (8 atoms, 338 k-points, 5 steps): 10 s on 16 vCPUs (Intel Xeon).", "r²SCAN single point with band energies (8 atoms, 392 k-points, bands at 180 k-points): 7 s on 16 vCPUs (AMD EPYC).", "Together these used 9.1 vCPU-minutes."]}}